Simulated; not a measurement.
{"title": "Selective deposition: Mo(CO)₆ [hexacarbonylmolybdenum] on a layer of the inhibitor MeSH [methanethiol] on amorphous Al₂O₃ with 7.2 OH per nm²", "layer": {"each_molecule_binds_by": "MeSH + OH* → CH₃S* + H₂O", "molecules_in_the_full_cell": 5, "molecules_per_nm2": 4.5, "note": "The layer is taken as given here, whether or not it would form and last at a process's temperature."}, "notation": "A star marks what is bound to the surface, and an inhibitor's group is written as its formula in square brackets.", "series": [{"series": "Selective deposition: Mo(CO)₆ [hexacarbonylmolybdenum] on a layer of MeSH [methanethiol] on each surface", "what_changes": "the surface"}, {"series": "Selective deposition: each precursor on a layer of MeSH [methanethiol] on amorphous Al₂O₃ with 7.2 OH per nm²", "what_changes": "the precursor"}, {"series": "Selective deposition: Mo(CO)₆ [hexacarbonylmolybdenum] on a layer of each inhibitor on amorphous Al₂O₃ with 7.2 OH per nm²", "what_changes": "the inhibitor"}], "method": {"slab": "The slab was cut from a glass that the learned potential PET-MAD-S 1.6 quenched from the melt, and that r²SCAN+rVV10 relaxed to zero stress. Its lower part is held, and carries three split water molecules. That potential placed the water, and annealed the slab, and r²SCAN+rVV10 then chose among several forms. Learned potentials proposed the layer's packing. For this record DFT relaxed all but the 52 held atoms of the slab's 126 (Al₃₆C₅H₂₄S₅O₅₆), in a periodic cell of 10.36 by 10.70 Å at 90° (1.11 nm²) that is 32.5 Å high. Those atoms and that height are the full layer's.", "dft": "Plane-wave PAW DFT, with a cutoff of 540 eV (around which the plane waves fade out), the Γ point alone, Gaussian smearing of 0.01 eV and a dipole correction. Each gas is one molecule in a box, at the same cutoff. Structures were converged on r²SCAN+rVV10's own forces, to 0.05 eV/Å, or at worst 0.1, unless a doubt says otherwise, by our optimiser, in which a learned potential only chooses the next point. Each energy is then a single point with a search for lower electronic states, magnetic ones included. The values in HSE06-D3(BJ), optB88-vdW, rev-vdW-DF2 and ωB97M-V are such single points on r²SCAN+rVV10's structures, and not those methods' own minima or saddles.", "search": "The structures were proposed by the potential PET-MAD (PET-MAD-S 1.6, learned from r²SCAN without spin), with D3(BJ) added. For binding, the whole precursor was dropped on the layer from up to 32 starts, and the lowest were briefly annealed with the layer. A reaction's own start counts as bound too, unless the potential's way in to it has a hump that would hinder it. A lower start behind such a hump is noted, or listed as a reaction if it binds by over 1.8 eV. Each search's energies count from the lowest, in DFT, of a few forms of the layer alone, among them any lower one that it had itself made. These reactions were searched, unless a note says otherwise: up to three sorts with the face itself, at the roomiest places that the layer leaves, and the likeliest of a few sorts of attack on the inhibitor. For each, the precursor was lowered into the layer from up to 32 starts, held with its bonds half made, and annealed. The lowest structures were climbed to saddles, or scanned along those bonds. Where the top was low, the precursor was also drawn back out by stages, to look for a higher point on its way in. DFT then converged the best path's top and its products, but didn't follow the path between them. A saddle has a negative curvature in DFT along the reacting bonds, and may have soft unstable motions besides. Where none was reached, the top is a structure that springs held, without the springs' energy, which can lie above or below the true saddle. Where the way in has a top too, the values are for the one whose free energy at 500 K is estimated to be higher, and each rate takes whichever is higher by its own method and temperature. A second learned potential also annealed some of the best structures, and its structure is used where DFT found that clearly lower. A lower pose or path, or another reaction altogether, may exist.", "warnings": "The optimiser's points go through the program's interface for dynamics, which can warn of a trajectory's energy whenever the search jumps to an unrelated structure. A real change of electronic state at a given structure shows against its single point, and is then listed as a doubt.", "states": "All of these are r²SCAN+rVV10's, unless a key names another method. An atom's number is its place in the cell, and a bonded neighbour is any atom within about 1.3 times the sum of the covalent radii, which at a saddle can be a mere contact. Energies count from the surface before the step, with any arriving gas far away. A slab's gap and edges are those of the whole thin slab at its k-points, surface states and underside included, so they aren't the material's own. The dipole is the whole cell's, and is positive where its positive end is on top. The room above a site is the mean distance to the inhibitors' nearest heavy atom from points 1.5, 3 and 4.5 Å above it, each counted up to 6 Å. Positions are those of the precursor and the atoms that hold it, with the vacuum along +z.", "rates": "Rates are by transition-state theory, from each named method's energies on r²SCAN+rVV10's structures, with a value for each temperature. The spread is the range of the methods' logarithms. rev-vdW-DF2 and optB88-vdW are close kin, so their agreement shows little. Gases are ideal, with their translation, rigid rotation, symmetry number and spin. Calculated vibrations are r²SCAN+rVV10's harmonic ones, of the whole molecule and of the surface's light atoms that it engages. A small imaginary one counts as real, and any under 50 cm⁻¹ is raised to that. Estimated vibrations come from a rule of ours, which turns a gas's rigid motions into soft vibrations and is fitted to calculated ones, so their prefactors are only typical ones. On 919 calculated states, most of them outside that fit, it misses the free energy's thermal part by 12% on average (about 13-fold in a rate at 280 °C), and by far more with bulky ligands, so it's shifted to match a like calculated state where there is one. For a bulky precursor that is bonded or reacting on an insulator's layer, that shift instead comes from fits of ours to how tightly its structure is held, made on about 4,000 calculated states. With each face left out in turn, they miss those states' thermal part by 5% on average (about threefold in a rate at 250 °C). They're less sure in the most crowded states, and at a top that is no saddle. Every site is taken to cover 0.2 nm², to match the calculated one, to ignore its neighbours and to trap each molecule that strikes it while it's empty. Desorption follows from that by detailed balance. “At once” marks a constant over kT/h, about 10¹³ s⁻¹, where this theory fails and no spread is given. A reaction's rate is how fast an unreacted site is converted for good, if that were its only reaction. A product can fall back until its by-product leaves, or until a further step uses it up, which is assumed to take a second. Only the time that a site spends unreacted is counted, so a rate can exceed that step's. The rate includes the wait for a molecule, so it can't exceed the collisions, and methods that all reach that limit may still differ on the barrier. Tunnelling, other conformers and a weakly bound molecule's free gliding are left out, so the spread isn't the whole error. These are single steps on an ideal face, and not rates of growth."}, "known_errors": ["This method's transition states missed our check against measurements: r²SCAN+rVV10 put 18 of 19, mostly of small molecules on silicon and metals, lower against the gas than experiments do, and was off by 0.38 eV on average (76% of their mean size, or 3.7 decades in a rate at 250 °C), and rev-vdW-DF2 by 0.30 eV (59%). A second check judged r²SCAN+rVV10's mean errors by pass marks that we fixed beforehand. Its measurements are mostly of small molecules, and its desorptions mostly of weakly bound ones, near 200 K. The 55 free-energy barriers to desorption from metals were 22% off, mostly too high, which passes, but is no better than guessing one value for all (rev-vdW-DF2 was 30% off, mostly too low, and misses). Without Au and Ag r²SCAN+rVV10's error is 32%, which would miss. The 31 on bare oxides and graphite were 18% off, which passes (rev-vdW-DF2 was 29% off, and misses). The 20 prefactors of desorption were 1.5 decades off, mostly too high, which only just passes, but is no better than guessing one value for all. The 16 free-energy barriers to a first reaction on metals were 26% off, mostly too low, which misses (rev-vdW-DF2 was 26% off, mostly too low, and misses). The 14 free-energy barriers to a layer's decomposition on metals were 51% off, mostly too high, which misses, and is no better than guessing one value for all (rev-vdW-DF2 was 50% off, and misses). The worst was four times too high, in a perfect layer that left its fragments no free site, and 3 more layers gave no value. The 10 chances that a precursor reacts at a collision were 4.2 decades off, too high in 8, which misses, and is no better than guessing one value for all (rev-vdW-DF2 was 4.0 decades off, too high in 8, and misses). About half of those references are our estimates from the dose that saturates a face, whereas the calculation is for its best site. The 12 chances that H₂ or CH₄ reacts at a collision with a metal were 1.6 decades off, too high in 12, which passes (rev-vdW-DF2 was 1.0 decades off, too high in 10, and passes). The 43 full layers' densities were 27% off, which misses. On metals the outcome was right for 42 of 43 molecules that react on heating, and 18 of 27 that leave whole, which misses. Another 5 of its slowest cases hadn't ended. No rate was checked for a precursor of Mo, Ru or Hf, on a native oxide, or for any precursor on a layer.", "The layer is one packing in a small periodic cell, on an ideal slab, and a missing molecule repeats in every cell. A real layer has a range of gaps, and boundaries and dirt, and can spread aside to make room. A co-reactant can also change it, as by hydrolysing a silane's remaining ligands. So these numbers don't say whether a real film grows. No barrier in a layer has been checked against a measurement.", "Forty cases on layers were searched again, from another seed and with twice the effort. In r²SCAN+rVV10, 76 bound states moved by 0.06 eV on average (5% of the binding), and three were lower by 0.2 to 0.9 eV. 126 reactions' tops moved by 0.15 eV (13% of their mean distance from the gas's level): 12 were lower by 0.2 to 1.3 eV, and 14 higher by 0.2 to 1.0. So the fastest rate at 250 °C moved over a hundredfold on 17 of 75 faces. Both searches share their potentials and their rules for sites, and can miss the same path.", "Outside the rates, energies are electronic ones, extrapolated to no smearing, with no zero-point, thermal or entropy terms and no spin–orbit coupling. They hold for this slab and coverage, and the slab's size wasn't varied for this case.", "These are calculated steps on ideal slabs, and no forecast of whether or where a film grows, even where the methods agree. A rule that we built on such steps called 22 of 50 published cases of selective deposition rightly (44%), where always saying “no selectivity” gets 25.", "The Al₂O₃ slab isn't in its lowest form. The values here count from the slab as it was prepared, unless they say otherwise."], "doubts": ["This is one patch of 1.1 nm² of one glass, whose sites differ from each other and from other patches'."], "on_the_full_layer": {"the_layer_alone": {"room_above_the_roomiest_site_Å": 3.1, "gap_eV": {"r²SCAN+rVV10": 2.97, "HSE06-D3(BJ)": 3.7}, "band_edges_from_the_vacuum_eV": {"r²SCAN+rVV10": {"highest_filled": -5.34, "lowest_empty": -2.37}, "HSE06-D3(BJ)": {"highest_filled": -5.88, "lowest_empty": -2.18}}, "dipole_e_Å": -0.43}, "binding": {"doubts": ["Some of these results are doubtful; see the notes after them."], "value": {"quantity": "adsorption energy of the whole precursor, which is negative where it binds", "eV": {"r²SCAN+rVV10": -0.69, "HSE06-D3(BJ)": -0.79, "optB88-vdW": -0.82, "rev-vdW-DF2": -0.54, "ωB97M-V": -0.76}, "agreement": "The slab's 5 methods with dispersion agree on the sign, and span 0.28 eV, or 41% of r²SCAN+rVV10's value."}, "held_by": "no bond or hydrogen bond, going by distances", "shortest_distances_Å": {"its O to the face's H": 2.31}, "height_of_its_Mo_above_the_undisturbed_layer's_highest_heavy_atom_Å": 1.3, "bader_charge_of_the_bound_molecule_e": -0.05, "changes_among_the_surface's_own_bonds": "O79–H101 parted", "notes_on_the_results": {"doubts": ["A proton of the surface has already moved in the bound state, from which no path was searched, so a barrier from it is an upper limit, and a rate that waits on it a lower one."]}}, "reactions": [{"sort": "loss of its CO to the gas", "equation": "Mo(CO)₆ → Mo(CO)₅* + CO"}, {"sort": "an attack at a lone pair of the inhibitor's S", "equation": "[CH₃S]* + Mo(CO)₆ → [CH₃S]Mo(CO)₅* + CO", "outcome": "DFT converged a saddle, which in the learned potential leads from the whole precursor to the products. On the way in between the inhibitors, the potential found no hump that lay above both its own top of the reaction and a level 1.1 eV under the gas.", "doubts": ["Its by-product was started where a simple model of dispersion holds it well, so it may bind more strongly elsewhere on the surface."], "values": [{"quantity": "energy of the saddle, from the layer and the gas apart", "eV": {"r²SCAN+rVV10": 0.61, "HSE06-D3(BJ)": 0.5, "optB88-vdW": 0.42, "rev-vdW-DF2": 0.75, "ωB97M-V": 0.5}, "agreement": "The slab's 5 methods with dispersion agree on the sign, and span 0.33 eV, or 54% of r²SCAN+rVV10's value."}, {"quantity": "barrier, from the bound precursor to the saddle", "eV": {"r²SCAN+rVV10": 1.29, "HSE06-D3(BJ)": 1.29, "optB88-vdW": 1.24, "rev-vdW-DF2": 1.29, "ωB97M-V": 1.26}, "agreement": "The slab's 5 methods with dispersion span 0.05 eV, or 4% of r²SCAN+rVV10's value."}, {"quantity": "reaction energy with all the products on the surface, from the layer and the gas apart", "eV": {"r²SCAN+rVV10": 0.12, "HSE06-D3(BJ)": -0.06, "optB88-vdW": -0.07, "rev-vdW-DF2": 0.28, "ωB97M-V": -0.09}, "agreement": "The slab's 5 methods with dispersion disagree on the sign, and span 0.37 eV, or 308% of r²SCAN+rVV10's value."}, {"quantity": "reaction energy with its last product in the gas, from the layer and the gas apart", "eV": {"r²SCAN+rVV10": 0.29, "HSE06-D3(BJ)": 0.13, "optB88-vdW": 0.17, "rev-vdW-DF2": 0.44, "ωB97M-V": 0.09}, "agreement": "The slab's 5 methods with dispersion agree on the sign, and span 0.35 eV, or 121% of r²SCAN+rVV10's value."}], "states": [{"state": "the reaction's top", "energy_eV": 0.61, "lengths_Å": {"Mo127–S103": 3.29, "Mo127–C128": 2.99}, "height_of_its_Mo_above_the_undisturbed_layer's_highest_heavy_atom_Å": 0.6, "other_changes_among_the_surface's_own_bonds": "O79–H101 parted", "bonded_neighbours_Å": {"S103": "C102 1.83, Al75 2.29", "Mo127": "C138 1.93, C136 2.03, C132 2.03, C130 2.06, C134 2.06", "C128": "O129 1.13"}, "bader_charges_e": {"S103": -0.77, "Mo127": 1.42, "C128": 1.13}, "gap_eV": {"r²SCAN+rVV10": 2.45, "HSE06-D3(BJ)": 3.15}, "dipole_e_Å": -0.84}, {"state": "the products on the surface", "energy_eV": 0.12, "lengths_Å": {"Mo127–S103": 2.75, "Mo127–C128": 5.25}, "height_of_its_Mo_above_the_undisturbed_layer's_highest_heavy_atom_Å": 0.1, "other_changes_among_the_surface's_own_bonds": "O79–H101 parted", "bonded_neighbours_Å": {"S103": "C102 1.83, Al75 2.30, Mo127 2.75", "Mo127": "C138 1.96, C136 2.02, C132 2.03, C134 2.06, C130 2.06, S103 2.75", "C128": "O129 1.13"}, "bader_charges_e": {"S103": -0.8, "Mo127": 1.41, "C128": 1.22}, "gap_eV": {"r²SCAN+rVV10": 2.62, "HSE06-D3(BJ)": 3.2}, "dipole_e_Å": -0.89}, {"state": "the surface without what leaves", "energy_eV": 0.29, "lengths_Å": {"Mo127–S103": 2.75}, "height_of_its_Mo_above_the_undisturbed_layer's_highest_heavy_atom_Å": 0.1, "other_changes_among_the_surface's_own_bonds": "O79–H101 parted", "bonded_neighbours_Å": {"S103": "C102 1.83, Al75 2.30, Mo127 2.75", "Mo127": "C138 1.96, C136 2.02, C132 2.03, C134 2.05, C130 2.06, S103 2.75"}, "bader_charges_e": {"S103": -0.8, "Mo127": 1.41}, "gap_eV": {"r²SCAN+rVV10": 2.64, "HSE06-D3(BJ)": 3.23}, "dipole_e_Å": -0.89}], "positions_Å": {"the reaction's top": "Al75 9.39 2.44 15.88; C102 9.31 2.20 19.04; S103 10.61 2.55 17.80; Mo127 13.30 2.96 19.64; C128 11.90 0.33 19.53; O129 11.10 -0.22 20.11; C130 11.85 4.29 20.26; O131 11.13 5.11 20.59; C132 13.61 4.18 18.05; O133 13.88 4.93 17.23; C134 13.23 1.93 21.43; O135 13.29 1.44 22.46; C136 14.87 1.90 18.93; O137 15.84 1.44 18.50; C138 14.60 4.07 20.56; O139 15.36 4.72 21.12"}}], "rates": {"celsius": [150, 250, 350], "gas_pressure_Pa": 10, "log10_collisions_with_a_site_per_second": [4.2, 4.2, 4.1], "the_whole_molecule": {"vibrations": "estimated", "entropy_of_adsorption_J_per_mol_K_at_250_C_and_1_bar": -162, "desorption": {"log10_prefactor_per_second_at_250_C": 16.4, "arrhenius_activation_energy_eV_at_250_C": {"r²SCAN+rVV10": 0.57, "rev-vdW-DF2": 0.43, "optB88-vdW": 0.71, "HSE06-D3(BJ)": 0.68, "ωB97M-V": 0.65}, "log10_rate_constant_per_second": {"r²SCAN+rVV10": [9.6, 10.9, 11.8], "rev-vdW-DF2": [11.3, 12.3, 12.9], "optB88-vdW": [8.0, 9.6, 10.7], "HSE06-D3(BJ)": [8.4, 9.9, 10.9], "ωB97M-V": [8.7, 10.2, 11.2], "spread": [3.3, 2.7, 2.2]}}, "log10_share_of_sites_taken_if_it_did_not_react": {"r²SCAN+rVV10": [-5.4, -6.7, -7.6], "rev-vdW-DF2": [-7.1, -8.1, -8.8], "optB88-vdW": [-3.8, -5.5, -6.6], "HSE06-D3(BJ)": [-4.2, -5.8, -6.8], "ωB97M-V": [-4.5, -6.0, -7.1], "spread": [3.3, 2.6, 2.2]}}, "reactions": [{"equation": "Mo(CO)₆ → Mo(CO)₅* + CO"}, {"equation": "[CH₃S]* + Mo(CO)₆ → [CH₃S]Mo(CO)₅* + CO, where the inhibitor's group is in square brackets", "vibrations": "calculated and estimated", "over_its_transition_state_from_the_bound_molecule": {"log10_prefactor_per_second_at_250_C": 12.9, "arrhenius_activation_energy_eV_at_250_C": {"r²SCAN+rVV10": 1.28, "rev-vdW-DF2": 1.28, "optB88-vdW": 1.22, "HSE06-D3(BJ)": 1.28, "ωB97M-V": 1.24}, "log10_rate_constant_per_second": {"r²SCAN+rVV10": [-2.3, 0.6, 2.6], "rev-vdW-DF2": [-2.3, 0.6, 2.6], "optB88-vdW": [-1.7, 1.1, 3.0], "HSE06-D3(BJ)": [-2.3, 0.6, 2.6], "ωB97M-V": [-1.9, 0.9, 2.9], "spread": [0.6, 0.5, 0.4]}}, "log10_reverse_rate_constant_per_second": {"r²SCAN+rVV10": [7.1, 8.1, 8.9], "rev-vdW-DF2": [7.2, 8.3, 9.0], "optB88-vdW": [6.9, 8.0, 8.8], "HSE06-D3(BJ)": [6.2, 7.4, 8.3], "ωB97M-V": [5.8, 7.1, 8.0], "spread": [1.4, 1.2, 1.0]}, "desorption_of_its_by_product": {"log10_rate_constant_per_second": {"r²SCAN+rVV10": ["at once", "at once", "at once"], "rev-vdW-DF2": ["at once", "at once", "at once"], "optB88-vdW": [12.7, "at once", "at once"], "HSE06-D3(BJ)": ["at once", "at once", "at once"], "ωB97M-V": ["at once", "at once", "at once"]}}, "log10_chance_that_a_colliding_molecule_reacts_before_it_leaves": {"r²SCAN+rVV10": [-11.9, -10.3, -9.2], "rev-vdW-DF2": [-13.6, -11.7, -10.4], "optB88-vdW": [-9.7, -8.5, -7.7], "HSE06-D3(BJ)": [-10.6, -9.3, -8.4], "ωB97M-V": [-10.6, -9.3, -8.3], "spread": [3.9, 3.2, 2.7]}, "log10_rate_per_site_per_second_if_it_were_the_only_reaction": {"r²SCAN+rVV10": [-7.7, -6.1, -5.1], "rev-vdW-DF2": [-9.4, -7.5, -6.2], "optB88-vdW": [-5.5, -4.4, -3.6], "HSE06-D3(BJ)": [-6.5, -5.2, -4.3], "ωB97M-V": [-6.4, -5.1, -4.2], "spread": [3.9, 3.1, 2.6]}}]}}, "on_the_layer_with_one_molecule_missing": {"doubts": ["Some of these results are doubtful; see the notes after them."], "the_layer_alone": {"room_above_the_roomiest_site_Å": 3.8, "gap_eV": {"r²SCAN+rVV10": 2.82, "HSE06-D3(BJ)": 3.55}, "band_edges_from_the_vacuum_eV": {"r²SCAN+rVV10": {"highest_filled": -5.39, "lowest_empty": -2.57}, "HSE06-D3(BJ)": {"highest_filled": -5.93, "lowest_empty": -2.38}}, "dipole_e_Å": -0.55}, "binding": {"value": {"quantity": "adsorption energy of the whole precursor, which is negative where it binds", "eV": {"r²SCAN+rVV10": -0.71, "HSE06-D3(BJ)": -0.84, "optB88-vdW": -0.84, "rev-vdW-DF2": -0.55, "ωB97M-V": -0.79}, "agreement": "The slab's 5 methods with dispersion agree on the sign, and span 0.29 eV, or 41% of r²SCAN+rVV10's value."}, "held_by": "hydrogen bonding of its O to the face's H", "shortest_distances_Å": {"its O to the face's H": 2.09}, "height_of_its_Mo_above_the_undisturbed_layer's_highest_heavy_atom_Å": 0.6, "bader_charge_of_the_bound_molecule_e": -0.07, "changes_among_the_surface's_own_bonds": "O78–Al88 formed"}, "reactions": [{"sort": "loss of its CO to the gas", "equation": "Mo(CO)₆ → Mo(CO)₅* + CO"}, {"sort": "an attack at a lone pair of the inhibitor's S", "equation": "[CH₃S]* + Mo(CO)₆ → [CH₃S]Mo(CO)₅* + CO", "outcome": "DFT converged a saddle. On the way in between the inhibitors, the potential found no hump that lay above both its own top of the reaction and a level 1.1 eV under the gas.", "doubts": ["Some of these results are doubtful; see the notes after them."], "values": [{"quantity": "energy of the saddle, from the layer and the gas apart", "eV": {"r²SCAN+rVV10": 0.35, "HSE06-D3(BJ)": 0.24, "optB88-vdW": 0.22, "rev-vdW-DF2": 0.54, "ωB97M-V": 0.3}, "agreement": "The slab's 5 methods with dispersion agree on the sign, and span 0.32 eV, or 91% of r²SCAN+rVV10's value."}, {"quantity": "barrier, from the bound precursor to the saddle", "eV": {"r²SCAN+rVV10": 1.07, "HSE06-D3(BJ)": 1.08, "optB88-vdW": 1.06, "rev-vdW-DF2": 1.09, "ωB97M-V": 1.09}, "agreement": "The slab's 5 methods with dispersion span 0.03 eV, or 3% of r²SCAN+rVV10's value."}, {"quantity": "reaction energy with all the products on the surface, from the layer and the gas apart", "eV": {"r²SCAN+rVV10": -0.27, "HSE06-D3(BJ)": -0.48, "optB88-vdW": -0.37, "rev-vdW-DF2": -0.07, "ωB97M-V": -0.45}, "agreement": "The slab's 5 methods with dispersion agree on the sign, and span 0.41 eV, or 152% of r²SCAN+rVV10's value."}, {"quantity": "reaction energy with its last product in the gas, from the layer and the gas apart", "eV": {"r²SCAN+rVV10": -0.11, "HSE06-D3(BJ)": -0.3, "optB88-vdW": -0.16, "rev-vdW-DF2": 0.07, "ωB97M-V": -0.29}, "agreement": "The slab's 5 methods with dispersion disagree on the sign, and span 0.37 eV, or 336% of r²SCAN+rVV10's value."}], "states": [{"state": "the reaction's top", "energy_eV": 0.35, "lengths_Å": {"Mo124–S115": 3.15, "Mo124–C125": 2.73}, "height_of_its_Mo_above_the_undisturbed_layer's_highest_heavy_atom_Å": 0.1, "other_changes_among_the_surface's_own_bonds": "O78–Al88 formed", "bonded_neighbours_Å": {"S115": "C114 1.82, Al88 2.29", "Mo124": "C135 1.94, C133 2.03, C131 2.04, C127 2.05, C129 2.05", "C125": "O126 1.14"}, "bader_charges_e": {"S115": -0.7, "Mo124": 1.45, "C125": 1.1}, "gap_eV": {"r²SCAN+rVV10": 2.4, "HSE06-D3(BJ)": 3.0}, "dipole_e_Å": -0.89}, {"state": "the products on the surface", "energy_eV": -0.27, "lengths_Å": {"Mo124–S115": 2.61, "Mo124–C125": 5.37}, "height_of_its_Mo_above_the_undisturbed_layer's_highest_heavy_atom_Å": 0.0, "other_changes_among_the_surface's_own_bonds": "O78–Al88 formed", "bonded_neighbours_Å": {"S115": "C114 1.82, Al88 2.31, Mo124 2.61", "Mo124": "C135 1.97, C133 2.02, C131 2.03, C129 2.05, C127 2.06, S115 2.61", "C125": "O126 1.13"}, "bader_charges_e": {"S115": -0.73, "Mo124": 1.43, "C125": 1.21}, "gap_eV": {"r²SCAN+rVV10": 2.44, "HSE06-D3(BJ)": 2.99}, "dipole_e_Å": -0.93}, {"state": "the surface without what leaves", "energy_eV": -0.11, "lengths_Å": {"Mo124–S115": 2.61}, "height_of_its_Mo_above_the_undisturbed_layer's_highest_heavy_atom_Å": 0.0, "other_changes_among_the_surface's_own_bonds": "O78–Al88 formed", "bonded_neighbours_Å": {"S115": "C114 1.82, Al88 2.31, Mo124 2.61", "Mo124": "C135 1.97, C133 2.01, C131 2.03, C129 2.05, C127 2.06, S115 2.61"}, "bader_charges_e": {"S115": -0.73, "Mo124": 1.43}, "gap_eV": {"r²SCAN+rVV10": 2.43, "HSE06-D3(BJ)": 2.98}, "dipole_e_Å": -0.92}], "positions_Å": {"the reaction's top": "Al88 7.51 5.55 15.68; C114 7.84 6.35 18.94; S115 6.78 5.35 17.85; Mo124 3.99 4.71 19.16; C125 4.66 7.24 18.38; O126 5.17 8.19 18.71; C127 3.20 6.00 20.55; O128 2.68 6.60 21.37; C129 5.52 4.30 20.47; O130 6.35 4.03 21.21; C131 2.51 5.22 17.86; O132 1.68 5.61 17.17; C133 4.65 3.14 18.05; O134 5.02 2.16 17.56; C135 2.89 3.38 20.03; O136 2.25 2.57 20.56"}, "notes_on_the_results": {"doubts": ["Its saddle wasn't followed down to the reactants and the products."]}}], "rates": {"celsius": [150, 250, 350], "gas_pressure_Pa": 10, "log10_collisions_with_a_site_per_second": [4.2, 4.2, 4.1], "the_whole_molecule": {"vibrations": "estimated", "entropy_of_adsorption_J_per_mol_K_at_250_C_and_1_bar": -162, "desorption": {"log10_prefactor_per_second_at_250_C": 16.4, "arrhenius_activation_energy_eV_at_250_C": {"r²SCAN+rVV10": 0.6, "rev-vdW-DF2": 0.44, "optB88-vdW": 0.73, "HSE06-D3(BJ)": 0.73, "ωB97M-V": 0.67}, "log10_rate_constant_per_second": {"r²SCAN+rVV10": [9.3, 10.6, 11.6], "rev-vdW-DF2": [11.2, 12.2, 12.9], "optB88-vdW": [7.7, 9.4, 10.5], "HSE06-D3(BJ)": [7.7, 9.4, 10.5], "ωB97M-V": [8.4, 9.9, 11.0], "spread": [3.5, 2.8, 2.4]}}, "log10_share_of_sites_taken_if_it_did_not_react": {"r²SCAN+rVV10": [-5.1, -6.5, -7.4], "rev-vdW-DF2": [-7.0, -8.1, -8.8], "optB88-vdW": [-3.5, -5.3, -6.4], "HSE06-D3(BJ)": [-3.5, -5.3, -6.4], "ωB97M-V": [-4.2, -5.8, -6.8], "spread": [3.5, 2.8, 2.4]}}, "reactions": [{"equation": "Mo(CO)₆ → Mo(CO)₅* + CO"}, {"equation": "[CH₃S]* + Mo(CO)₆ → [CH₃S]Mo(CO)₅* + CO, where the inhibitor's group is in square brackets", "vibrations": "calculated and estimated", "over_its_transition_state_from_the_bound_molecule": {"log10_prefactor_per_second_at_250_C": 12.2, "arrhenius_activation_energy_eV_at_250_C": {"r²SCAN+rVV10": 1.04, "rev-vdW-DF2": 1.06, "optB88-vdW": 1.04, "HSE06-D3(BJ)": 1.05, "ωB97M-V": 1.07}, "log10_rate_constant_per_second": {"r²SCAN+rVV10": [-0.2, 2.1, 3.7], "rev-vdW-DF2": [-0.5, 1.9, 3.6], "optB88-vdW": [-0.2, 2.2, 3.8], "HSE06-D3(BJ)": [-0.4, 2.0, 3.7], "ωB97M-V": [-0.5, 1.9, 3.6], "spread": [0.3, 0.3, 0.2]}}, "log10_reverse_rate_constant_per_second": {"r²SCAN+rVV10": [4.7, 6.1, 7.0], "rev-vdW-DF2": [4.8, 6.2, 7.1], "optB88-vdW": [5.0, 6.3, 7.2], "HSE06-D3(BJ)": [3.6, 5.1, 6.2], "ωB97M-V": [3.2, 4.8, 6.0], "spread": [1.8, 1.5, 1.2]}, "desorption_of_its_by_product": "at once", "log10_chance_that_a_colliding_molecule_reacts_before_it_leaves": {"r²SCAN+rVV10": [-9.5, -8.5, -7.8], "rev-vdW-DF2": [-11.7, -10.3, -9.3], "optB88-vdW": [-7.9, -7.2, -6.7], "HSE06-D3(BJ)": [-8.1, -7.4, -6.9], "ωB97M-V": [-8.9, -8.0, -7.4], "spread": [3.8, 3.1, 2.6]}, "log10_rate_per_site_per_second_if_it_were_the_only_reaction": {"r²SCAN+rVV10": [-5.3, -4.4, -3.7], "rev-vdW-DF2": [-7.5, -6.1, -5.2], "optB88-vdW": [-3.7, -3.1, -2.6], "HSE06-D3(BJ)": [-3.9, -3.2, -2.7], "ωB97M-V": [-4.7, -3.8, -3.3], "spread": [3.8, 3.0, 2.6]}}]}, "notes_on_the_results": {"doubts": ["D3's coefficients for Mo switch near these structures, by a step of about 0.11 eV for each such atom, so HSE06-D3(BJ)'s values are less sure."]}}, "run_times": ["annealing of the layer with the learned potential PET-MAD and D3(BJ), 2 runs (123 to 126 atoms): 249 to 336 s each on 16 vCPUs (AMD EPYC, Intel Xeon).", "search for the precursor's poses on the layer with the learned potential PET-MAD and D3(BJ), 2 runs (136 to 139 atoms): 578 to 857 s each on 16 vCPUs (AMD EPYC, Intel Xeon).", "search for the precursor's reaction in the layer with the learned potential PET-MAD and D3(BJ), 4 runs (136 to 139 atoms): 1,526 to 3,411 s each on 16 vCPUs (AMD EPYC, Intel Xeon).", "r²SCAN+rVV10 relaxation of a molecule in the DFT code, with the learned potential PET-MAD choosing the steps, 2 runs (2 to 13 atoms): 14 to 85 s each on 8 vCPUs (AMD EPYC).", "r²SCAN+rVV10 single point of a molecule in the DFT code, with a search for lower electronic states, 2 runs (2 to 13 atoms): 18 to 46 s each on 8 vCPUs (AMD EPYC).", "r²SCAN+rVV10 relaxation, with the learned potential PET-MAD choosing the steps, 21 runs (123 to 139 atoms): 18 to 230 s each on 16 vCPUs (AMD EPYC, Intel Xeon).", "anneals by molecular dynamics, and relaxations with a learned potential, and not DFT, 6 runs (136 to 139 atoms): 144 to 276 s each on one shared H100.", "r²SCAN+rVV10 single point, with a search for lower electronic states, 16 runs (123 to 139 atoms): 45 to 178 s each on 16 vCPUs (AMD EPYC, Intel Xeon).", "r²SCAN+rVV10 search for a saddle in the DFT code, with the learned potential PET-MAD choosing the steps, 3 runs (136 to 139 atoms): 151 to 993 s each on 16 vCPUs (AMD EPYC, Intel Xeon).", "rev-vdW-DF2 single point, with a search for lower electronic states, 3 runs (123 to 139 atoms): 37 to 159 s each on 16 vCPUs (AMD EPYC, Intel Xeon).", "optB88-vdW single point, with a search for lower electronic states, 3 runs (123 to 139 atoms): 35 to 56 s each on 16 vCPUs (AMD EPYC).", "HSE06-D3(BJ) single point, with a search for lower electronic states, 3 runs (123 to 139 atoms): 166 to 341 s each on 16 vCPUs (AMD EPYC, Intel Xeon).", "ωB97M-V single point, with a search for lower electronic states, 3 runs (123 to 139 atoms): 460 to 1,295 s each on 16 vCPUs (AMD EPYC, Intel Xeon).", "rev-vdW-DF2 single point of a molecule in the DFT code, with a search for lower electronic states, 2 runs (2 to 13 atoms): 12 to 25 s each on 8 vCPUs (AMD EPYC).", "optB88-vdW single point of a molecule in the DFT code, with a search for lower electronic states, 2 runs (2 to 13 atoms): 10 to 25 s each on 8 vCPUs (AMD EPYC).", "HSE06-D3(BJ) single point of a molecule in the DFT code, with a search for lower electronic states (13 atoms): 9 s on one H200.", "ωB97M-V single point of a molecule in the DFT code, with a search for lower electronic states (13 atoms): 17 s on one H200.", "HSE06-D3(BJ) single point of a molecule in the DFT code, with a search for lower electronic states (2 atoms): 11 s on 8 vCPUs (AMD EPYC).", "ωB97M-V single point of a molecule in the DFT code, with a search for lower electronic states (2 atoms): 28 s on 8 vCPUs (AMD EPYC).", "rev-vdW-DF2 single points on 7 structures in the DFT code, with a search for lower electronic states (139 atoms): 316 s on 16 vCPUs (AMD EPYC).", "optB88-vdW single points on 7 structures in the DFT code, with a search for lower electronic states (139 atoms): 275 s on 16 vCPUs (AMD EPYC).", "HSE06-D3(BJ) single points on 7 structures in the DFT code, with a search for lower electronic states (139 atoms): 1,198 s on 16 vCPUs (AMD EPYC).", "ωB97M-V single points on 7 structures in the DFT code, with a search for lower electronic states (139 atoms): 4,749 s on 16 vCPUs (AMD EPYC).", "r²SCAN+rVV10 force constants by finite differences in the DFT code, 5 runs (123 to 139 atoms): 150 to 1,865 s each on 16 vCPUs (AMD EPYC, Intel Xeon).", "r²SCAN+rVV10 force constants by finite differences in the DFT code (13 atoms): 432 s on 8 vCPUs (AMD EPYC).", "r²SCAN+rVV10 held relaxation, with the learned potential PET-MAD choosing the steps, 2 runs (136 atoms): 64 to 99 s each on 16 vCPUs (AMD EPYC).", "rev-vdW-DF2 single points on 6 structures in the DFT code, with a search for lower electronic states (136 atoms): 598 s on 16 vCPUs (Intel Xeon).", "optB88-vdW single points on 6 structures in the DFT code, with a search for lower electronic states (136 atoms): 649 s on 16 vCPUs (Intel Xeon).", "HSE06-D3(BJ) single points on 6 structures in the DFT code, with a search for lower electronic states (136 atoms): 3,671 s on 16 vCPUs (Intel Xeon).", "ωB97M-V single points on 6 structures in the DFT code, with a search for lower electronic states (136 atoms): 3,901 s on 16 vCPUs (AMD EPYC)."]}